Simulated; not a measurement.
{"molecule": "CdF2", "what": "The cross section and rate for the ionisation of cadmium difluoride by electrons, with its polarisability, in the gas", "formula": "CdF2", "about": "Each species is calculated as one molecule in vacuum, in its lowest form found. Molecules are chosen to fill series, and some have never been made.", "series": ["The ions of MF2, in the gas", "The ions of CdX2, in the gas"], "method": {"structure": "The lowest form found of the neutral, a singlet, from starts that the learned potential OrbMol-v2 proposed. It was relaxed in ωB97X-D3(BJ), in PySCF.", "cross_section": "The binary-encounter-Bethe (BEB) model of Kim and Rudd (Phys. Rev. A 50, 3954), a formula with no fitted constant, on the binding and kinetic energies of Hartree–Fock orbitals from PySCF 2.15.1. Those are in def2-TZVP. The level with the largest share (100%) of the orbital that ωB97X-D3(BJ)'s ion lacks is moved to ωB97M-V's vertical ionisation energy, as is any that lies above that, and the others keep Hartree–Fock's energies, which are often too deep. The rates depend strongly on those levels, so they're rougher than the peak. It's the total over all the ions that a collision gives, but leaves out excitation followed by autoionisation. Orbitals of like energies are listed together. Atoms beyond Ne have that basis uncontracted, and SBKJC core potentials, after Huo and Kim (Chem. Phys. Lett. 319, 576). Ionisation from those cores is left out.", "on_G₀W₀'s_levels": "The same sum, on ωB97X-D3(BJ)'s orbitals in that basis, with their binding energies from PySCF's G₀W₀ (density-fitted, by analytic continuation), and with no level moved. Each estimates a band of the photoelectron spectrum, without spin–orbit coupling, though beyond about 20 eV a real band often breaks up into satellites. Levels that DFT puts deeper than 40 eV only keep DFT's energies, and are marked so. A level's make-up is Löwdin's, in the free atoms' orbitals.", "dipole_and_polarisability": "ωB97M-V without its VV10 term, in PySCF, with all electrons in x2c-TZVPPall and diffuse functions. The polarisability is the electronic part alone, from the dipole in small static fields."}, "checks_against_measurements": ["On 13 measured peak cross sections of main-group molecules (etchants, CO2 and halides of Si, Ga, Ge and Sn), BEB on Hartree–Fock's levels is off by a mean of 1.54 Å² (20.6%), and it misses the limits that were set beforehand (20% in values, 50% in their differences, and 85% of those with the right sign). Its mean signed error is -9.8%, and its largest is 3.71 Å². Its differences between related molecules are 38% off, and 10 of the 11 that are clearly not zero have the right sign. On those 13, BEB on G₀W₀'s levels is off by 22.7%, and misses the limits too. On 7 more (alcohols, oxides of nitrogen and C2H2), which are too few to judge, the two are off by 12.5% and 20.6%, or 16.1% and 19.5% with a rough value for SiMe4.", "The rates, and the cross sections away from the peak, aren't checked.", "On 240 measured photoelectron bands up to 20 eV, of 50 small closed-shell molecules with no metal (matched in order), G₀W₀ is off by a mean of 0.24 eV (1.6%) and at most 1.0 eV, which passes the limit of 3% that was set beforehand. On 58 measured first bands of closed shells, many with heavy atoms, G₀W₀ is off by a mean of 0.15 eV (1.3%) and at most 0.5 eV, which passes the limit of 3% that was set beforehand. Radicals' aren't checked.", "On 16 measured polarisabilities (of hydrides, halides, three metallocenes and OsO4), ωB97M-V is off by a mean of 0.31 Å³ (3.6%), which passes the limit of 6% that was set beforehand, as do its trends. It had no case like this one, so this counts as unchecked."], "vertical_ionisation_energy_eV": {"ωB97M-V": 13.1, "PBE0-D3(BJ)": 12.58, "r²SCAN-D4": 12.2, "B2GP-PLYP-D3(BJ)": 13.07, "CCSD(T)": 13.3}, "Hartree–Fock_orbitals_[binding_eV,kinetic_eV,electrons]": [[14.9, 79.0, 2], [15.0, 87.8, 4, "moved to the ionisation energy"], [15.6, 80.5, 6], [22.2, 105.4, 10], [40.1, 104.8, 4], [86.8, 82.2, 6], [131.1, 54.9, 2], [713.2, 1013.5, 4]], "BEB_cross_section_Å²": {"15 eV": 0.139, "20 eV": 0.99, "30 eV": 2.72, "50 eV": 4.73, "70 eV": 5.59, "100 eV": 6.01, "200 eV": 5.62, "500 eV": 3.8, "1000 eV": 2.44}, "its_peak": {"eV": 116, "Å²": 6.05}, "BEB_rate_coefficient_for_Maxwellian_electrons_m³_per_s": {"kT = 2 eV": {"value": 2.6e-17, "with_the_methods'_highest_and_lowest_ionisation_energies": [2.4e-17, 3.8e-17]}, "kT = 3 eV": {"value": 3.6e-16, "with_the_methods'_highest_and_lowest_ionisation_energies": [3.4e-16, 4.6e-16]}, "kT = 5 eV": {"value": 3.6e-15, "with_the_methods'_highest_and_lowest_ionisation_energies": [3.5e-15, 4.1e-15]}, "kT = 10 eV": {"value": 2.6e-14, "with_the_methods'_highest_and_lowest_ionisation_energies": [2.6e-14, 2.8e-14]}}, "on_G₀W₀'s_levels": {"G₀W₀_levels_[binding_eV,kinetic_eV,electrons,make-up]": [[13.2, 90.0, 4, "95% F 2p"], [13.9, 79.7, 8, "89% F 2p"], [19.9, 104.2, 10, "94% Cd 4d"], [34.6, 105.8, 4, "95% F 2s"], [75.8, 82.5, 6, "100% Cd 4p", "DFT's"], [116.1, 55.8, 2, "100% Cd 4s", "DFT's"], [672.0, 1012.9, 4, "100% F 1s", "DFT's"]], "BEB_cross_section_Å²": {"15 eV": 0.274, "20 eV": 1.3, "30 eV": 3.37, "50 eV": 5.56, "70 eV": 6.45, "100 eV": 6.87, "200 eV": 6.33, "500 eV": 4.23, "1000 eV": 2.71}, "its_peak": {"eV": 112, "Å²": 6.9}, "BEB_rate_coefficient_for_Maxwellian_electrons_m³_per_s": {"kT = 2 eV": 3.8e-17, "kT = 3 eV": 5e-16, "kT = 5 eV": 4.7e-15, "kT = 10 eV": 3.3e-14}, "agreement": "Its first level, at 13.24 eV, is 1% above ωB97M-V's vertical ionisation energy without its spin–orbit shift. Its peak is 14% above that on Hartree–Fock's levels, and its rate at kT = 3 eV is 41% above theirs."}, "in_ωB97M-V": {"dipole_moment_D": 0.01, "mean_polarisability_Å³": 3.84}, "atoms_in_ωB97X-D3(BJ)_Å": "Cd 0.000 0.000 0.000; F -1.599 0.361 1.015; F 1.597 -0.362 -1.017", "run_times": ["ωB97X-D3(BJ) relaxations of a neutral species, with its vibrations, and its single points in four functionals and with spin–orbit coupling, and its ions at that structure, its Hartree–Fock orbitals and its dipole in small fields, in PySCF (3 atoms): 107 s on 4 vCPUs (AMD EPYC).", "ωB97X-D3(BJ) single points of a neutral and its cation, with the neutral's Hartree–Fock orbitals and G0W0 levels, in PySCF (3 atoms): 19 s on 4 vCPUs (AMD EPYC)."]}